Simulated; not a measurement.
{"property": "formation energy and charge levels of a defect in a 2D semiconductor or insulator", "host": "monolayer HfS₂ (1T)", "formula": "HfS2", "defect": "Mn on a site of Hf beside a vacancy on a site of S", "symbol": "Mn_Hf–v_S", "series": ["Atoms on a site of Hf, beside a vacancy on a site of S, in monolayer HfS₂, with what is put in changing", "Monolayers with Mn on the site of a cation beside a vacancy on the site of an anion, with the host changing"], "method": "Plane-wave PAW DFT in our DFT code, on a free-standing monolayer that repeats only in its plane, with no symmetry and no vibrations. r²SCAN+rVV10 made 69 rough relaxations in a cell of 36 sites at one k-point, from different sites, remade bonds, random moves and net spins, and from the lowest neutral shapes among 120 relaxations in a learned potential. The search had no starts from the learned potential PET-MAD. In 3,051 other cases its starts gave a neutral form over 0.1 eV (4% of a typical gap) below the other first starts' in 1.0%, and such a form of another defect in 2.4%. That test covered only neutral states. r²SCAN+rVV10 relaxed the lowest few at each charge in the main cell of 108 sites at Γ, and HSE06, which has no dispersion here, relaxed the lowest few of those, and each charge's shape at the next. r²SCAN+rVV10 also tried HSE06's lowest. rev-vdW-DF2 relaxed only r²SCAN+rVV10's lowest, or failing that HSE06's. Each of these three functionals has its own lattice, which is held. Forces were brought under 0.025 eV/Å. The charges from −2 to +2 were tried. The screened hybrid is a single point on HSE06's structure. It is r²SCAN with a share of exact exchange that follows the sheet's calculated screening, from 10% at short range to 100% at long range. Spin–orbit coupling is only in the values that name it, which are single points with any moment along the normal. Each listed charge's lowest state in the main cell was tested by our DFT code's search for lower electronic states. A charged cell is corrected to a lone defect by our own form of the dielectric-slab correction (after Komsa and others, Phys. Rev. X 4, 031044), with r²SCAN+rVV10's static polarisabilities and the far atoms' potentials.", "lab_check_and_known_error": "This kind missed its lab check for levels, sites and ionisation energies, and passed it for the type of doping. The levels were measured by tunnelling in Mo and W dichalcogenides on substrates, while these sheets are free, and are themselves uncertain by 0.1 to 0.35 eV. With spin–orbit shifts added, HSE06's one-electron levels missed 21 measured depths by 0.30 eV on average (14% of the gap, against a mark of 10%), mostly by being shallower, and ordered 87% of clearly different pairs rightly. Its charge transition levels missed 12 by 0.29 eV (15%), the screened hybrid's by 0.27 (14%), and both ordered only 55% rightly. HSE06 had the measured type of doping in 24 of 26 cases, and the site, shape or spin in 10 of 14, some of them measured on thicker crystals, and two hosts' ionisation energies missed by 3% on average. Before doubtful measurements were set aside those were 25 of 29, 10 of 15 and, for three hosts, 6%. No formation energy was checked against a measurement. In r²SCAN+rVV10, and mostly in Mo and W dichalcogenides, a cell about twice as large moved formation energies and levels by 0.02 eV on average (under 1% of the mean energy or gap), though a shallow carrier's can move by 0.2. In that functional VASP repeated 49 formation energies to 0.02 eV on average (0.7% of their mean size), and 99 levels to under 0.01 eV (0.3% of the gap). In 59 cases from across this kind, a search with three times the starts found an HSE06 state that was over 0.1 eV lower (4% of a typical gap) at 10 of 195 charges, by up to 0.85 eV, though at none in a Mo or W dichalcogenide.", "definitions": "A defect counts as named while its guests stay near their sites and no other atom leaves its own by most of a bond. Other defects of the same atoms, such as swaps, weren't searched in full. Charge transition levels are thermodynamic, between the lowest shapes and spins found at each charge, and include the weakly screened energy of charging a sheet in vacuum. Of the band gaps, only the screened hybrid's and G₀W₀'s have that energy too, so a level just beyond another method's edge (a negative depth) can be inside a free sheet's gap. The screened hybrid's depths can be a few tenths of an eV too large, as its gap is mostly wider than G₀W₀'s and lacks spin–orbit coupling. A substrate or a dielectric would narrow the gap, and make donors and acceptors shallower. A carrier spreads over the cell if its mean weight on the outer half of the atoms is over 60% of that on all. A charge that is only such a carrier isn't counted, and a method that doesn't hold a charge has no value for its levels. A defect that is positive at mid-gap acts as a donor, and one that is negative as an acceptor, while a neutral one may still be a deep trap. There two charges are given where a level lies within 0.1 eV, and a neutral defect's spread carrier counts as given up. The screening length is 2π times the in-plane polarisability. One-electron levels are Kohn–Sham eigenvalues above that method's valence band, aligned by the far atoms with no charge correction. They're among the ten bands on either side of the last filled one, less those that spread over the cell. Without spin or spin–orbit coupling each holds two electrons. HSE06's solid reservoirs have r²SCAN+rVV10's cells, which are scaled to its own minimum unless they hold layers, chains or molecules. In a limit that is rich in one of the host's elements, the monolayer sets the other's, and no further compound is considered. A method in which the monolayer is unstable against its elements has no such limits. Heights count from the bent sheet, and nearest atoms are in Å from the defect's middle, with z along the normal. Moments are Hirshfeld's. A small v is a vacancy.", "notes": ["The functionals differ over magnetic metals, and HSE06 suits them least, so formation energies from metallic Mn are less sure, though the levels don't rest on that. In HSE06, r²SCAN+rVV10 and rev-vdW-DF2 that metal has 4.0, 2.8 and 0.5 μB, and a cohesion of 2.3, 3.3 and 4.0 eV an atom.", "At the charge -1, HSE06 didn't hold a further electron at the defect.", "At the charge -2, r²SCAN+rVV10 didn't hold a further electron at the defect.", "In the screened hybrid the charge +2 is stable over less than 0.15 eV, which is within the method's error."], "host_values": {"lattice_constants_Å": {"HSE06": [3.649], "r²SCAN+rVV10": [3.633], "rev-vdW-DF2": [3.629]}, "bonds_in_HSE06_Å": {"Hf–S": [2.55]}, "band_gap_eV": {"HSE06": 2.18, "screened hybrid": 3.05, "r²SCAN+rVV10": 1.63, "rev-vdW-DF2": 1.22, "r²SCAN+rVV10 with spin–orbit coupling": 1.56, "G₀W₀ from r²SCAN, on HSE06's structure": 3.04}, "valence_band_from_the_vacuum_eV": {"HSE06": -7.06, "screened hybrid": -7.5, "r²SCAN+rVV10": -6.71, "rev-vdW-DF2": -6.52, "r²SCAN+rVV10 with spin–orbit coupling": -6.64}, "static_screening_length_in_r²SCAN+rVV10_Å": 101.8, "carriers_trapped_by_the_perfect_sheet": {"about": "In the same cells and methods, the sheet with no defect was searched for a pair of holes or of electrons that traps itself, from joined atoms and broken bonds, and in HSE06 for a single carrier, from a few distortions. A positive depth means that they are lower trapped than in the band, and a negative one that the state is metastable. No barrier to trapping was calculated, and none of this was checked against a measurement.", "states": [{"carriers": "two holes", "structure_in_HSE06": "Of the host's atoms, these have drawn together: S–S from 3.65 to 2.09 Å. Of the host's atoms, these have drawn apart: Hf–S from 2.55 to 3.66 Å (×2). The sheet bends by 0.2 Å across the cell.", "transition": "(+2/0)", "above_the_valence_band_eV": {"HSE06": -0.27, "screened hybrid": 0.06, "r²SCAN+rVV10": -0.7}}]}, "formation_energy_eV_per_formula_unit": {"HSE06": -5.32, "r²SCAN+rVV10": -5.21, "rev-vdW-DF2": -4.72}}, "formation_energy_when_neutral_eV": {"from α-Mn, hcp Hf and α-S": {"HSE06": 4.57, "r²SCAN+rVV10": 5.13, "rev-vdW-DF2": 5.58}, "on the two limits": "They are lower bounds, since a guest's own compounds with the host's elements may form first, which can raise them by several eV.", "Hf-rich, with Mn from α-Mn": {"HSE06": 1.91, "r²SCAN+rVV10": 2.53, "rev-vdW-DF2": 3.22}, "S-rich, with Mn from α-Mn": {"HSE06": -0.75, "r²SCAN+rVV10": -0.08, "rev-vdW-DF2": 0.86}}, "energy_to_part_it_into_its_two_neutral_defects_eV": {"HSE06": 3.27, "r²SCAN+rVV10": 2.23, "rev-vdW-DF2": 1.37}, "charge_with_the_Fermi_level_at_mid_gap": {"HSE06": "0", "screened hybrid": "0", "r²SCAN+rVV10": "+1 or 0", "rev-vdW-DF2": "+1"}, "charges_stable_within_the_gap": {"HSE06": [1, 0], "screened hybrid": [2, 1, 0]}, "charge_transition_levels": [{"transition": "(+2/+1)", "from_the_vacuum_eV": {"HSE06": -7.38, "screened hybrid": -7.32, "r²SCAN+rVV10": -7.04, "rev-vdW-DF2": -6.78, "r²SCAN+rVV10 with spin–orbit coupling": -7.03}, "above_the_valence_band_eV": {"HSE06": -0.32, "screened hybrid": 0.17, "r²SCAN+rVV10": -0.33, "rev-vdW-DF2": -0.27, "r²SCAN+rVV10 with spin–orbit coupling": -0.39}, "below_the_conduction_band_eV": {"HSE06": 2.5, "screened hybrid": 2.88, "r²SCAN+rVV10": 1.95, "rev-vdW-DF2": 1.49, "r²SCAN+rVV10 with spin–orbit coupling": 1.96}, "notes_on_the_results": {"caution": ["In HSE06 and the screened hybrid the perfect sheet's own level for trapped holes is deeper than this one or within 0.2 eV of it, so in this step the defect holds them little better, if at all."]}}, {"transition": "(+1/0)", "from_the_vacuum_eV": {"HSE06": -6.24, "screened hybrid": -6.18, "r²SCAN+rVV10": -5.9, "rev-vdW-DF2": -5.69, "r²SCAN+rVV10 with spin–orbit coupling": -5.9}, "above_the_valence_band_eV": {"HSE06": 0.82, "screened hybrid": 1.32, "r²SCAN+rVV10": 0.81, "rev-vdW-DF2": 0.83, "r²SCAN+rVV10 with spin–orbit coupling": 0.74}, "below_the_conduction_band_eV": {"HSE06": 1.37, "screened hybrid": 1.74, "r²SCAN+rVV10": 0.81, "rev-vdW-DF2": 0.39, "r²SCAN+rVV10 with spin–orbit coupling": 0.82}}], "agreement_of_the_methods": "HSE06, r²SCAN+rVV10 and rev-vdW-DF2 agree on the sign of the formation energy from the elements, and span 1.01 eV, or 18% of the largest. HSE06, screened hybrid, r²SCAN+rVV10 and rev-vdW-DF2 disagree on its charge at mid-gap, though a level lies close to there. From the vacuum, the 4 functionals' (+2/+1) levels span 0.60 eV, or 27% of HSE06's gap. From the vacuum, the 4 functionals' (+1/0) levels span 0.55 eV, or 25% of HSE06's gap.", "states": [{"charge": 2, "method": "HSE06", "net_spin_μB": 3, "structure": "One Mn lies 0.16 Å along the normal and 0.22 Å sideways from a site of Hf, with 5 S at 2.31, 2.33 (×2) and 2.36 (×2) Å and 4 Hf at 3.54 (×2) and 3.64 (×2) Å. A site of S is empty, and around it Hf–Hf is 4.14 Å, against 3.65 Å in the perfect sheet. The two sites are 2.54 Å apart. The sheet bends by 0.2 Å across the cell.", "largest_moments_μB": ["Mn 3.57", "S -0.24", "S -0.13", "S -0.13"], "Bader_charges_e": ["Mn +1.32"], "one_electron_levels_in_the_gap_eV": {"HSE06": ["0.76: up, empty, 73% on S, 20% on Mn, 6% on Hf", "1.62: up, empty, 56% on S, 27% on Mn, 17% on Hf"], "r²SCAN+rVV10 with spin–orbit coupling": ["0.39: empty", "1.20: empty", "1.48: empty"]}, "charge_correction_eV": 1.88, "nearest_atoms": ["Mn 0.00 -1.16 -0.26", "S 1.64 -1.91 1.22", "S -1.64 -1.91 1.22", "S 0.00 -3.12 -1.47", "S -1.65 0.06 -1.42", "S 1.65 0.06 -1.43", "Hf -2.07 2.35 -0.42", "Hf 2.07 2.35 -0.42", "Hf 1.85 -4.17 0.02", "Hf -1.85 -4.17 0.03", "S -1.82 4.20 1.21", "S 1.82 4.20 1.21", "S -3.55 1.22 1.25", "S 3.55 1.22 1.24", "S 0.00 3.20 -1.57", "Hf 3.63 -0.94 -0.13", "Hf -3.63 -0.94 -0.13"]}, {"charge": 1, "method": "HSE06", "net_spin_μB": 4, "structure": "One Mn lies 0.12 Å along the normal and 0.22 Å sideways from a site of Hf, with 5 S at 2.38 (×4) and 2.49 Å and 4 Hf at 3.44 (×2) and 3.59 (×2) Å. A site of S is empty, and around it Hf–Hf is 4.15 Å, against 3.65 Å in the perfect sheet. The two sites are 2.55 Å apart.", "largest_moments_μB": ["Mn 3.91", "S 0.10"], "Bader_charges_e": ["Mn +1.33"], "one_electron_levels_in_the_gap_eV": {"HSE06": ["1.68: up, empty, 55% on S, 29% on Mn, 15% on Hf"], "r²SCAN+rVV10 with spin–orbit coupling": ["0.04: filled", "1.18: empty"]}, "charge_correction_eV": 0.47, "nearest_atoms": ["Mn 0.00 -1.17 -0.24", "S 1.68 -1.97 1.25", "S -1.68 -1.97 1.25", "S 1.66 0.08 -1.41", "S -1.66 0.08 -1.41", "S 0.00 -3.20 -1.67", "Hf 2.07 2.34 -0.39", "Hf -2.07 2.34 -0.39", "Hf 1.78 -4.11 -0.18", "Hf -1.78 -4.11 -0.18", "S -1.82 4.20 1.26", "S 1.82 4.20 1.26", "S -3.56 1.23 1.28", "S 3.56 1.23 1.28", "Hf 3.58 -0.95 -0.08", "Hf -3.58 -0.95 -0.08", "S 0.00 3.22 -1.53"]}, {"charge": 0, "method": "HSE06", "net_spin_μB": 5, "structure": "One Mn lies 0.21 Å along the normal and 0.26 Å sideways from a site of Hf, with 5 S at 2.44, 2.54 (×2) and 2.56 (×2) Å and 4 Hf at 3.38 (×2) and 3.57 (×2) Å. A site of S is empty, and around it Hf–Hf is 4.18 Å, against 3.65 Å in the perfect sheet. The two sites are 2.55 Å apart. The sheet bends by 0.2 Å across the cell.", "largest_moments_μB": ["Mn 4.49", "S 0.07", "S 0.06", "S 0.06", "S 0.06", "S 0.06"], "Bader_charges_e": ["Mn +1.26"], "one_electron_levels_in_the_gap_eV": {"HSE06": ["0.45: up, filled, 68% on S, 23% on Mn, 9% on Hf"], "r²SCAN+rVV10 with spin–orbit coupling": ["0.13: filled", "0.75: filled"]}, "nearest_atoms": ["Mn 0.00 -1.19 -0.32", "S 0.00 -3.26 -1.61", "S 1.80 -1.97 1.32", "S -1.80 -1.97 1.33", "S -1.79 0.16 -1.52", "S 1.79 0.16 -1.53", "Hf -2.09 2.34 -0.45", "Hf 2.09 2.34 -0.45", "Hf 1.79 -4.04 -0.06", "Hf -1.79 -4.04 -0.06", "S -1.83 4.22 1.24", "S 1.83 4.22 1.24", "Hf -3.55 -0.93 -0.08", "Hf 3.55 -0.93 -0.09", "S -3.57 1.27 1.26", "S 3.57 1.27 1.26", "S 0.00 3.25 -1.55"]}], "run_times": ["r²SCAN+rVV10 single point in our DFT code (36 atoms): 14 s on 4 vCPUs (AMD EPYC).", "r²SCAN+rVV10 rough relaxations of the search, up to eight in turn, in our DFT code, 17 runs (35 atoms): 54 to 1,405 s each on 4 vCPUs (AMD EPYC 9755).", "relaxations with a learned potential, and not DFT (35 atoms): 2 s on one shared H100.", "r²SCAN+rVV10 single point in our DFT code, 5 runs (107 to 108 atoms): 43 to 168 s each on 16 vCPUs (AMD EPYC, AMD EPYC 9755).", "r²SCAN+rVV10 relaxation in our DFT code, 7 runs (107 atoms): 222 to 587 s each on 16 vCPUs (AMD EPYC 9755, Intel Xeon 6975P-C).", "HSE06 single point in our DFT code (108 atoms): 17 s on one H200.", "HSE06 relaxation in our DFT code, 7 runs (107 atoms): 18 to 44 s each on one H100.", "HSE06 search for a lower electronic state in our DFT code, 3 runs (107 atoms): 38 to 53 s each on one H100.", "r²SCAN+rVV10 search for a lower electronic state in our DFT code, 3 runs (107 atoms): 479 to 508 s each on 16 vCPUs (AMD EPYC 9755).", "screened hybrid single point in our DFT code (108 atoms): 38 s on one H200.", "screened hybrid single point with a search for a lower electronic state in our DFT code, 3 runs (107 atoms): 89 to 99 s each on one H100.", "rev-vdW-DF2 single point in our DFT code (108 atoms): 30 s on 16 vCPUs (AMD EPYC).", "rev-vdW-DF2 relaxation with a search for a lower electronic state in our DFT code, 3 runs (107 atoms): 328 to 361 s each on 16 vCPUs (AMD EPYC 9755).", "r²SCAN+rVV10 spin–orbit single point in our DFT code (108 atoms): 22 s on one H100.", "r²SCAN+rVV10 spin–orbit single point with a search for a lower electronic state in our DFT code, 3 runs (107 atoms): 33 to 88 s each on one H100."]}